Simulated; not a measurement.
{"formula": "Ba6SbI3Br2", "space_group": "C2/m", "property": "relaxed structure and formation energy", "method": {"name": "r²SCAN+rVV10", "program": "dft"}, "notes": ["The values with spin–orbit coupling rest on a further run, with no atom moved. All the others leave it out.", "The hull is built from a list of measured and predicted phases of these elements, in the same method. Most of those were relaxed by a learned potential and then loosely by DFT, which in a few left the potential's cell as it was.", "The states at the Fermi level are averaged over about 0.1 eV.", "A label such as Ba1 counts that element's sites, in the structure's order.", "Our list of phases has no other structure of this formula, so none was compared."], "values": {"formation_energy_eV_per_atom": -1.71, "energy_above_hull_meV_per_atom": 36, "cohesive_energy_eV_per_atom": 3.67, "band_gap_eV": 0.0, "states_at_fermi_level_per_eV_per_atom": 0.53, "unenhanced_sommerfeld_coefficient_mJ_per_K2_per_mol_of_atoms": 1.25, "density_g_per_cm3": 5.14, "volume_Å3_per_atom": 40.02, "magnetic_order": "none", "formation_energy_with_spin_orbit_eV_per_atom": -1.703, "band_gap_with_spin_orbit_eV": 0.0, "states_at_fermi_level_with_spin_orbit_per_eV_per_atom": 0.53, "dimensions_of_bonding": 3, "is_polar": false, "nearest_neighbours_Å": {"Ba–Br": 3.33, "Ba–Sb": 3.34, "Ba–I": 3.5}, "neighbours": {"Ba1": "2 Br at 3.33 Å, 1 Sb at 3.34 Å and 3 I (2 at 3.50 and 1 at 3.51 Å)", "Ba2": "2 Br at 3.33 Å, 1 Sb at 3.34 Å and 3 I (1 at 3.51, 1 at 3.52 and 1 at 3.53 Å)", "Sb": "6 Ba at 3.34 Å [octahedron]", "I1": "6 Ba at 3.51 Å", "I2": "6 Ba (2 at 3.50, 2 at 3.52 and 2 at 3.53 Å)", "Br": "6 Ba at 3.33 Å"}, "lowest_mixture_of_other_formulas": [{"formula": "BaIBr", "space_group": "Pnma", "share_of_atoms": 0.464, "formation_energy_eV_per_atom": -2.372, "structure_is_from": "the Materials Project"}, {"formula": "Ba3SbI2", "space_group": "Fddd", "share_of_atoms": 0.286, "formation_energy_eV_per_atom": -1.666, "structure_is_from": "Alexandria"}, {"formula": "Ba", "share_of_atoms": 0.143}, {"formula": "Ba5Sb3Br", "space_group": "P6_3/mcm", "share_of_atoms": 0.107, "formation_energy_eV_per_atom": -1.577, "structure_is_by_analogy": true}], "energy_above_that_mixture_meV_per_atom": 36}, "structure": {"cell": {"a": 8.25, "b": 14.377, "c": 8.567, "beta": 109.03}, "sites": [["Ba", "4i", 0.2572, 0, 0.7692], ["Ba", "8j", 0.2444, 0.1668, 0.2312], ["Sb", "2a", 0, 0, 0], ["I", "2d", 0, 0.5, 0.5], ["I", "4h", 0, 0.165, 0.5], ["Br", "4g", 0, 0.3329, 0]], "relaxed_in": "r²SCAN+rVV10", "before_relaxation": {"source": "a calculated one from the Alexandria database", "space_group": "C2/m", "cell": {"a": 8.339, "b": 14.465, "c": 8.865, "beta": 108.27}, "sites": [["Ba", "4i", 0.2564, 0, 0.7726], ["Ba", "8j", 0.2418, 0.1659, 0.2264], ["Sb", "2a", 0, 0, 0], ["I", "2d", 0, 0.5, 0.5], ["I", "4h", 0, 0.1654, 0.5], ["Br", "4g", 0, 0.333, 0]]}}, "notes_on_the_results": {"notes": ["DFT reaches this structure both by itself and after a learned potential has taken the relaxation's first steps. No distortion of lower symmetry was looked for, except any that an order of spins or orbitals brings, so the crystal may be unstable against one.", "Through its 3 I and 2 Br, each Ba shares edges with 8 Ba, and corners with 9 Ba (Ba–Br/I–Ba 86 to 180°). That count leaves out Sb.", "The formation energy is relative to bcc Ba, rhombohedral Sb, solid I₂ and solid Br₂.", "No lower state came from starting with parallel or opposed spins."], "on_the_method": {"known_error": "On compounds with a large volume per atom in our tests, it missed measured formation enthalpies by 0.06 eV per atom and volumes by 1.7% on average. Its competing phases and elements may have used any of our builds. Put on one zero, their energies agreed within 0.13 meV per atom in nine of ten, but about one magnetic run in fifty ended in another state."}}, "run_times": {"relaxation_and_ground_state": ["The learned potential PET-MAD, first guess at the structure, which DFT may not use (12 atoms): 13 s on 4 vCPUs (AMD EPYC).", "r²SCAN+rVV10 single point, 2 runs (12 atoms, 3×3×3 k-mesh, spin-polarised): 70 to 71 s each on 4 vCPUs (Intel Xeon).", "r²SCAN+rVV10 single point, 9 runs (light settings): from 6 s (12 atoms, 80 k-points) to 42 s (12 atoms, 84 k-points, spin-polarised) on 16 vCPUs, summing to 3.1 min.", "r²SCAN+rVV10 relaxation, 4 runs (12 atoms): from 13 s (40 k-points, 4 steps) to 50 s (192 k-points, 4 steps) on 16 vCPUs (Intel Xeon), summing to 2.3 min.", "r²SCAN+rVV10 single point with band energies (12 atoms, 96 k-points, bands at 150 k-points): 25 s on 16 vCPUs (AMD EPYC).", "r²SCAN+rVV10 single point with density of states (12 atoms, 36 k-points, 288-point k-mesh for the density of states): 16 s on 16 vCPUs (Intel Xeon).", "r²SCAN+rVV10+SOC single point with density of states (12 atoms, 36 k-points, 288-point k-mesh for the density of states): 78 s on 16 vCPUs (Intel Xeon).", "Together these used 2.1 vCPU-hours."]}}